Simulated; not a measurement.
{"material": "amorphous Si₈₅Al₁₅ oxide", "nominal_atomic_percent": {"Al": 5.13, "O": 65.81, "Si": 29.06}, "how_its_cells_were_made": "The learned potential PET-MAD-S 1.6 cooled 6 melts of about 100 atoms (starting temperature 4300 to 4500 K) at 94 to 99 K/ps, with its pressure corrected to DFT's, to 45% of their starting temperature, and then to 300 K in a few ps. VASP, in r²SCAN+rVV10 without spin, then relaxed each glass's atoms and volume at 0 K. Springs kept the hot anions from pairing. So fast a quench leaves more disorder than a real glass has, and the composition may really crystallise or unmix.", "cells": 6, "density": {"method": "The volume that VASP's r²SCAN+rVV10 gave after the learned potential's quench.", "known_error": "It was 4% from the measured density (root mean square) in 45 oxide glasses and dense films.", "g_per_cm3": 2.34}, "thermal_conductivity": {"method": "Calculated by the harmonic theory of Allen and Feldman, in r²SCAN+rVV10 without spin, by our plane-wave PAW DFT code. That relaxed each cell's atoms again at its volume, to 0.003 eV/Å, and found its force constants by perturbation theory, at 500 eV and Γ. They were interpolated to 4×4×4 wavevectors, with the long-ranged forces of the Born charges. A mode's diffusivity sums its couplings to the others by the heat flux, and we gave that sum's delta function a Gaussian's standard deviation of 1.5 to 1.6 meV, which is four spacings of the lower half of the modes. The modes have Bose–Einstein statistics, and the structure is frozen at every temperature. Anharmonicity, the long free paths of sound waves, any electrons' heat and a film's interfaces are left out.", "known_error": "It usually reads low, and it failed its check on films. For about 55 bulk oxide glasses at room temperature, it gave a median 0.8 of the measured value, and 0.65 to 1.1 for eight in ten. About a quarter of those were measured as diffusivities, which we multiplied by our own heat capacities. For 19 oxide and nitride films the median was 0.8 too, but that range was 0.5 to 1.6, and it predicted the changes between one laboratory's films no better than assuming none. In–Zn and In–Ga–Zn oxides read 0.45 to 0.75, and no oxide of Hf or Zr could be checked. Other temperatures are nearly unchecked, and the cold values can be much lower still, as Si₃N₄'s was at 100 K.", "numerical_tests": "In tests on three to fourteen oxide cells each, other k-points, a higher cutoff or HSE06 moved the value at 300 K by under 2%. Twice the atoms moved Al₂O₃'s by 2%, and SiO₂'s by −1 ± 8%. VASP's force constants, with our own sum, agreed within 3% in two cells.", "at_300_k_w_per_m_k": 0.95, "its_standard_error_over_the_cells": 0.02, "by_cell_at_300_k_w_per_m_k": {"1": 0.966, "2": 0.963, "3": 0.898, "4": 0.915, "5": 0.936, "6": 1.02}, "thermal_diffusivity_at_300_k_mm2_per_s": 0.547, "by_temperature_w_per_m_k": {"100 K": 0.465, "150 K": 0.653, "200 K": 0.784, "250 K": 0.878, "300 K": 0.95, "400 K": 1.05, "500 K": 1.11, "600 K": 1.15}}, "minimum_thermal_conductivity": {"method": "Cahill and Pohl's formula, for comparison, with the speeds of sound from Voigt's averages of VASP's r²SCAN+rVV10 elastic constants. For those a learned potential proposed how the ions follow a strain.", "known_error": "For about 75 oxides and nitrides, the value at 300 K was a median 1.0 times the measured one, and 0.7 to 1.6 for eight in ten. Such cells' Young's moduli average about a fifth under the measured ones, so the speeds are probably a tenth low.", "longitudinal_and_transverse_speeds_km_per_s": [5.96, 3.6], "at_300_k_w_per_m_k": 1.1, "at_high_temperature_w_per_m_k": 1.2}, "thermodynamics": {"method": "Our harmonic sums over the same r²SCAN+rVV10 modes of our DFT code, at constant volume.", "known_error": "They weren't checked against measurements. They leave out anharmonicity, expansion, the glass transition and the configurational entropy.", "heat_capacity_j_per_g_k": {"100 K": 0.261, "150 K": 0.413, "200 K": 0.542, "250 K": 0.65, "300 K": 0.741, "400 K": 0.881, "500 K": 0.975, "600 K": 1.04}, "vibrational_entropy_at_300_k_j_per_k_and_mole_of_atoms": 14.0, "zero_point_energy_mev_per_atom": 103.0}, "vibrations": {"method": "Our sums over the same harmonic r²SCAN+rVV10 modes and Allen–Feldman diffusivities of our DFT code, with the cells pooled. A participation ratio is 1 where all atoms share a mode's energy equally.", "known_error": "They weren't checked against measurements. In four cells of various glasses, VASP's wavenumbers agreed within about 5 cm⁻¹ (root mean square). So small a cell describes the lowest band poorly, and overstates a localised mode's participation ratio.", "columns": ["per cent of the modes", "their mean diffusivity in mm²/s", "per cent of the conductivity at 300 K", "their mean participation ratio at Γ", "per cent of the infrared intensity at Γ, by the Born charges of every cell"], "by_wavenumber_per_cm": {"0 to 100": [5.6, 0.954, 16.3, 0.49, 0.1], "100 to 200": [11.5, 0.825, 27.9, 0.51, 0.4], "200 to 300": [12.4, 0.652, 21.9, 0.49, 1.5], "300 to 400": [13.2, 0.462, 14.9, 0.5, 4.5], "400 to 500": [11.6, 0.33, 8.2, 0.45, 10.7], "500 to 600": [5.9, 0.281, 2.9, 0.37, 3.4], "600 to 700": [5.0, 0.372, 2.7, 0.38, 3.4], "700 to 800": [7.3, 0.304, 2.5, 0.31, 6.2], "800 to 900": [6.6, 0.174, 1.1, 0.23, 6.6], "900 to 1000": [2.6, 0.044, 0.1, 0.07, 8.1], "1000 to 1100": [8.6, 0.154, 0.7, 0.19, 37.7], "1100 to 1200": [7.3, 0.261, 0.7, 0.23, 14.2], "1200 to 1300": [2.5, 0.211, 0.2, 0.09, 3.3]}}, "dielectric_response": {"method": "Perturbation theory in r²SCAN+rVV10 by our DFT code, on a shifted 2×2×2 mesh, with the ions' part from the harmonic modes at Γ. One soft mode can dominate that part in a cell, so these are medians over every cell.", "known_error": "These weren't themselves checked against measurements. In 356 oxide cells both constants were a median 2% above those of a method in VASP, whose static constant erred by about 25% against measured oxides. That one was 1.6 to 1.8 times too high for five of nine films with much La or Zr, and only 0.4 to 0.6 of the four highest measured constants, those of Nb₂O₅, SrTa₂O₆, LaLuO₃ and a bismuth borate.", "electronic_dielectric_constant": 2.23, "static_dielectric_constant": 4.3, "mean_born_charges_e": {"Al": 2.63, "O": -1.62, "Si": 3.19}}, "run_times": ["r²SCAN+rVV10 relaxation, perturbation theory with a field and Allen–Feldman sums in our DFT code, 6 runs (97 to 102 atoms): 343 to 513 s each on 16 vCPUs (AMD EPYC)."]}